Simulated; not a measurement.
{"material": "Zn on BP(001)", "family": "semiconductors under one contact", "design": {"semiconductor": "BP", "face": "(001)", "contact": "Zn"}, "name": "Zn on BP(001)", "semiconductor": "BP", "semiconductor_face": "(001)", "contact": "Zn", "contact_structure": "hcp", "contact_space_group": "P6_3/mmc", "spin": "none, so any magnetic order is left out", "terminating_element": null, "segregated_element": null, "method": "Periodic cells of alternating semiconductor and contact, each with two interfaces and its own orientation of the contact, which takes the strain. The learned potential PET-MAD chose each cell's endings and arrangement. Our DFT code then relaxed all but the semiconductor's middle in r²SCAN (PAW, 480 eV). A barrier joins r²SCAN's Fermi level to the bulk's HSE06 band edges through the electrostatic potential in that middle, with spin–orbit coupling in the valence edge. It and the interface energy are means of the cell's two interfaces. The interface energy is against the bulk semiconductor and the strained contact, whose strain energy is the learned potential's, at the chemical potentials given, which are in the middle of any range that is left free, and against the pure element for any added atoms. That with no reservoir has each cell at the potentials that favour it least, of those that the two crystals allow. A relaxation has settled once its forces are under 0.12 eV/Å and the next step promises under 0.03 eV, or once they are under 0.35 eV/Å and two steps have gained under 0.03 eV.", "check_against_measurements": {"summary": "The calculated electron barriers were compared with 84 published values, for cleanly laid metals and a few silicides on 16 semiconductors, and their difference between two semiconductors under one contact was 0.42 eV off (root mean square), or 0.38 eV without two partly finished cases. Diamond, SiC, GaN and ZnO were then set aside, as their barriers had been 0.6 to 1.2 eV off in separate checks of changing the contact, and on the other eleven it was 0.30 eV off, against 0.58 eV for predicting none, with barriers that were 0.16 eV too low on average, and nearly 0.4 eV on ZnS, ZnTe and CdTe. The difference between two contacts on one III–V crystal was worse than predicting none, and so was that between two nitrides or other such compounds on Si or Ge. On Ge, counting a later comparison, six of the seven contacts that were calculated under 0.35 eV measure 0.49 to 0.60. The ordered alloys, InAs, GaSb, AlSb, AlP, BP, BAs, BeTe, CdSe, the polar faces of CdS, compound contacts on any of these but Si and Ge, hole barriers, interface energies and the effect of changing the face are unchecked.", "properties": {"electron barrier": {"bar": "missed, with an error in a change of 0.42 eV, against a bar of 0.40 and 1.50 for predicting no change, once two partly finished cases are counted", "least_change_taken_as_resolved": "0.45 eV"}}, "failed": {"a barrier's change between two contacts on one III–V crystal": "an error in a change of 0.22 eV, against a bar of 0.40 and 0.17 for predicting no change", "a barrier's change between two nitrides or other such compounds on Si or Ge": "an error in a change of 0.36 eV, against a bar of 0.40 and 0.26 for predicting no change"}}, "notes": ["every interface is clean and at 0 K; the search lets the outer 3 to 4 Å of each crystal mix, which for a reactive metal can take up most or all of the contact, as that may be only 11 Å thick", "the search is short and can miss the lowest arrangement, and the barriers have no image lowering or band bending", "the k-mesh is shifted to leave out the zone's centre, so states at a band's very edge aren't sampled; a negative barrier means that the Fermi level lies in the band, and its size is rough", "VASP supplied the band edges' small steps from the k-mesh to the true extrema, and the spin–orbit shift"], "caution": "Some of these results are doubtful; see the notes after them.", "electron_barrier_eV": 1.17, "hole_barrier_eV": 0.78, "hse06_band_gap_eV": 1.95, "interface_energy_J_per_m2": 0.93, "interface_energy_with_no_reservoir_J_per_m2": 1.32, "values_are": "means over the cells", "cells_without_a_result": 0, "barrier_standard_error_eV": 0.08, "barrier_standard_error_is": "from these cells' scatter", "chemical_potentials_against_the_elements_eV": {"B": -0.48, "P": -0.48, "Zn": 0.0}, "cells": [{"contact_face": "(10-10)", "contact_strains_percent": [1.3, -3.2], "area_angstrom2": 61.6, "formula": "B54P61Zn55", "electron_barrier_eV": 1.11, "hole_barrier_eV": 0.83, "interface_energy_J_per_m2": 0.85, "rough_electron_barriers_at_the_semiconductors_upper_and_lower_faces_from_the_field_in_its_middle_eV": [1.24, 0.98], "k_mesh": [4, 4, 1], "largest_force_eV_per_angstrom": 0.104, "relaxation_settled": true, "thickest_mixed_layer_angstrom": 0.9, "contact_atoms": 55, "contact_atoms_over_3.6_angstrom_from_the_semiconductors": 39, "structure_from_the_learned_potential": {"lattice_angstrom": [[3.205, 6.409, 0.0], [-6.409, 6.409, 0.0], [-3.384, -0.401, 36.744]], "species": ["Zn", "Zn", "Zn", "Zn", "Zn", "Zn", "Zn", "Zn", "Zn", "Zn", "Zn", "Zn", "Zn", "Zn", "Zn", "P", "Zn", "Zn", "Zn", "Zn", "Zn", "Zn", "P", "P", "P", "P", "P", "P", "B", "B", "B", "B", "B", "B", "P", "P", "P", "P", "P", "P", "B", "B", "B", "B", "B", "B", "P", "P", "P", "P", "P", "P", "B", "B", "B", "B", "B", "B", "P", "P", "P", "P", "P", "P", "B", "B", "B", "B", "B", "B", "P", "P", "P", "P", "P", "P", "B", "B", "B", "B", "B", "B", "P", "P", "P", "P", "P", "P", "B", "B", "B", "B", "B", "B", "P", "P", "P", "P", "P", "P", "B", "B", "B", "B", "B", "B", "P", "P", "P", "P", "P", "P", "B", "B", "B", "B", "B", "B", "P", "P", "P", "P", "P", "P", "B", "B", "B", "B", "B", "B", "P", "P", "P", "P", "P", "P", "Zn", "Zn", "Zn", "Zn", "Zn", "Zn", "Zn", "Zn", "Zn", "Zn", "Zn", "Zn", "Zn", "Zn", "Zn", "Zn", "Zn", "Zn", "Zn", "Zn", "Zn", "Zn", "Zn", "Zn", "Zn", "Zn", "Zn", "Zn", "Zn", "Zn", "Zn", "Zn", "Zn", "Zn"], "cartesian_positions_angstrom": [[-4.522, 8.011, -16.037], [-3.92, 5.515, -15.91], [-3.234, 12.495, -16.084], [-1.331, 4.803, -16.048], [-2.602, 9.934, -16.085], [-0.013, 9.345, -16.037], [0.641, 6.754, -15.996], [-1.923, 7.384, -16.045], [1.215, 4.147, -15.967], [-0.701, 2.247, -15.449], [-2.826, 4.516, -13.836], [-3.067, 8.271, -13.87], [-0.225, 8.029, -13.831], [-3.49, 11.034, -13.885], [-0.064, 5.044, -13.811], [0.089, 1.377, -13.327], [-4.52, 6.222, -12.647], [1.448, 3.172, -12.456], [1.436, 6.521, -12.444], [-1.578, 9.793, -12.515], [-1.773, 6.526, -12.472], [-1.514, 2.97, -12.398], [-4.794, 5.94, -10.208], [1.597, 3.674, -10.165], [1.594, 5.937, -10.173], [-1.591, 10.092, -10.173], [-1.608, 5.942, -10.175], [-1.589, 3.668, -10.157], [-3.197, 12.722, -9.101], [-3.199, 9.715, -9.087], [-0.004, 6.305, -9.077], [-3.207, 6.304, -9.08], [-3.199, 3.302, -9.076], [0.004, 3.306, -9.06], [-3.203, 8.011, -8.062], [0.004, 1.598, -8.057], [0.001, 8.009, -8.055], [-3.2, 11.222, -7.838], [-3.203, 4.807, -7.827], [-0.0, 4.81, -7.819], [-4.803, 8.008, -6.878], [-1.602, 8.01, -6.878], [1.605, 8.01, -6.878], [1.607, 4.81, -6.736], [-1.602, 11.216, -6.737], [-1.603, 4.807, -6.73], [-1.601, 3.178, -5.668], [-1.602, 6.434, -5.667], [-1.603, 9.588, -5.671], [-4.806, 6.432, -5.669], [1.605, 3.179, -5.674], [1.605, 6.435, -5.669], [3.205, 6.426, -4.533], [0.003, 3.19, -4.535], [0.002, 6.425, -4.534], [-0.0, 9.598, -4.535], [-3.205, 6.425, -4.533], [-3.204, 9.599, -4.534], [0.0, 1.602, -3.399], [0.0, 4.807, -3.399], [0.0, 8.012, -3.399], [-3.205, 4.807, -3.399], [-3.205, 8.012, -3.399], [-3.205, 11.216, -3.399], [-1.602, 11.216, -2.266], [-4.807, 8.012, -2.266], [1.602, 4.807, -2.266], [1.602, 8.012, -2.266], [-1.602, 4.807, -2.266], [-1.602, 8.012, -2.266], [-4.807, 6.409, -1.133], [1.602, 3.205, -1.133], [1.602, 6.409, -1.133], [-1.602, 3.205, -1.133], [-1.602, 6.409, -1.133], [-1.602, 9.614, -1.133], [0.0, 9.614, 0.0], [-3.205, 6.409, 0.0], [-3.205, 9.614, 0.0], [3.205, 6.409, 0.0], [0.0, 3.205, 0.0], [0.0, 6.409, 0.0], [-3.205, 4.807, 1.133], [-3.205, 8.012, 1.133], [-3.205, 11.216, 1.133], [0.0, 1.602, 1.133], [0.0, 4.807, 1.133], [0.0, 8.012, 1.133], [1.602, 8.012, 2.266], [-1.602, 4.807, 2.266], [-1.602, 8.012, 2.266], [-1.602, 11.216, 2.266], [-4.807, 8.012, 2.266], [1.602, 4.807, 2.266], [-1.602, 3.205, 3.399], [-1.602, 6.409, 3.399], [-1.602, 9.614, 3.399], [-4.807, 6.409, 3.399], [1.602, 3.205, 3.399], [1.602, 6.409, 3.399], [3.204, 6.422, 4.532], [-0.006, 3.218, 4.54], [0.0, 6.41, 4.537], [0.006, 9.601, 4.541], [-3.205, 6.398, 4.532], [-3.205, 9.614, 4.523], [-0.016, 1.622, 5.674], [-0.011, 4.822, 5.688], [0.008, 7.996, 5.688], [-3.192, 4.788, 5.674], [-3.2, 8.007, 5.649], [-3.212, 11.22, 5.65], [-4.803, 8.049, 6.764], [-1.609, 11.179, 6.766], [-1.609, 7.963, 6.797], [1.606, 4.855, 6.798], [-1.602, 1.609, 6.857], [-1.606, 4.8, 6.856], [-4.811, 6.41, 7.81], [1.608, 3.271, 7.905], [-1.614, 9.545, 7.906], [-1.604, 3.204, 8.023], [-1.62, 6.398, 8.013], [1.614, 6.419, 8.014], [-6.297, 6.411, 9.039], [-3.324, 6.408, 9.036], [-3.208, 9.613, 9.039], [0.063, 3.227, 9.108], [-0.068, 9.59, 9.105], [-0.003, 6.409, 9.172], [-2.773, 11.209, 10.151], [-3.645, 8.015, 10.149], [-3.649, 4.809, 10.158], [0.434, 1.598, 10.165], [0.032, 4.797, 10.331], [-0.034, 8.022, 10.328], [1.938, 4.88, 11.779], [-1.891, 4.851, 11.756], [-1.34, 1.54, 11.773], [-1.936, 7.943, 11.766], [-2.554, 11.896, 13.735], [-3.808, 7.362, 13.682], [1.286, 6.169, 13.855], [0.618, 8.699, 13.928], [-1.268, 6.672, 13.844], [-3.293, 4.791, 13.899], [-0.613, 4.13, 13.854], [-4.467, 9.915, 13.958], [0.119, 1.638, 13.871], [-1.933, 9.326, 13.962], [1.716, 7.621, 16.184], [-2.149, 3.755, 16.185], [-2.778, 6.326, 16.101], [-3.427, 8.896, 16.177], [2.351, 5.074, 16.209], [0.423, 3.131, 16.161], [-0.21, 5.71, 16.112], [-0.872, 8.252, 16.305], [-1.519, 10.823, 16.212], [-5.327, 6.961, 16.197], [-2.575, 2.271, 18.558], [-3.189, 4.836, 18.424], [-3.804, 7.411, 18.383], [-4.49, 9.971, 18.488], [1.281, 6.117, 18.465], [-0.651, 4.187, 18.349], [-1.279, 6.76, 18.516], [-1.906, 9.322, 18.525], [-5.77, 5.493, 18.487], [0.002, 1.634, 18.374]]}, "structure_relaxed_in_r2scan": {"lattice_angstrom": [[3.205, 6.409, 0.0], [-6.409, 6.409, 0.0], [-3.447, -0.398, 36.848]], "species": ["Zn", "Zn", "Zn", "Zn", "Zn", "Zn", "Zn", "Zn", "Zn", "Zn", "Zn", "Zn", "Zn", "Zn", "Zn", "P", "Zn", "Zn", "Zn", "Zn", "Zn", "Zn", "P", "P", "P", "P", "P", "P", "B", "B", "B", "B", "B", "B", "P", "P", "P", "P", "P", "P", "B", "B", "B", "B", "B", "B", "P", "P", "P", "P", "P", "P", "B", "B", "B", "B", "B", "B", "P", "P", "P", "P", "P", "P", "B", "B", "B", "B", "B", "B", "P", "P", "P", "P", "P", "P", "B", "B", "B", "B", "B", "B", "P", "P", "P", "P", "P", "P", "B", "B", "B", "B", "B", "B", "P", "P", "P", "P", "P", "P", "B", "B", "B", "B", "B", "B", "P", "P", "P", "P", "P", "P", "B", "B", "B", "B", "B", "B", "P", "P", "P", "P", "P", "P", "B", "B", "B", "B", "B", "B", "P", "P", "P", "P", "P", "P", "Zn", "Zn", "Zn", "Zn", "Zn", "Zn", "Zn", "Zn", "Zn", "Zn", "Zn", "Zn", "Zn", "Zn", "Zn", "Zn", "Zn", "Zn", "Zn", "Zn", "Zn", "Zn", "Zn", "Zn", "Zn", "Zn", "Zn", "Zn", "Zn", "Zn", "Zn", "Zn", "Zn", "Zn"], "cartesian_positions_angstrom": [[-4.502, 7.993, -16.088], [-3.878, 5.48, -16.035], [-3.225, 12.464, -16.095], [-1.318, 4.754, -16.025], [-2.603, 9.919, -16.125], [0.048, 9.318, -16.074], [0.634, 6.723, -16.024], [-1.912, 7.391, -16.118], [1.2, 4.116, -15.977], [-0.637, 2.154, -15.521], [-2.868, 4.564, -13.823], [-3.088, 8.259, -13.843], [-0.233, 8.047, -13.803], [-3.524, 11.006, -13.899], [-0.048, 5.051, -13.786], [0.042, 1.396, -13.297], [-4.538, 6.243, -12.634], [1.423, 3.168, -12.444], [1.4, 6.583, -12.413], [-1.604, 9.836, -12.527], [-1.784, 6.556, -12.453], [-1.466, 3.051, -12.413], [-4.8, 5.964, -10.195], [1.596, 3.662, -10.143], [1.59, 5.95, -10.154], [-1.597, 10.08, -10.164], [-1.609, 5.962, -10.156], [-1.592, 3.662, -10.14], [-3.201, 12.729, -9.088], [-3.202, 9.706, -9.075], [-0.001, 6.314, -9.064], [-3.216, 6.309, -9.071], [-3.199, 3.3, -9.069], [0.002, 3.303, -9.046], [-3.204, 8.007, -8.04], [0.002, 1.598, -8.033], [0.002, 8.012, -8.036], [-3.203, 11.22, -7.841], [-3.209, 4.808, -7.829], [-0.006, 4.812, -7.819], [-4.803, 8.012, -6.867], [-1.601, 8.014, -6.873], [1.604, 8.008, -6.866], [1.605, 4.812, -6.737], [-1.606, 11.214, -6.735], [-1.608, 4.805, -6.728], [-1.601, 3.18, -5.666], [-1.602, 6.434, -5.669], [-1.604, 9.589, -5.667], [-4.805, 6.429, -5.669], [1.604, 3.186, -5.669], [1.606, 6.43, -5.663], [3.209, 6.425, -4.532], [0.003, 3.19, -4.533], [0.0, 6.425, -4.534], [0.001, 9.598, -4.534], [-3.202, 6.425, -4.534], [-3.204, 9.599, -4.533], [0.0, 1.602, -3.399], [0.0, 4.807, -3.399], [0.0, 8.012, -3.399], [-3.205, 4.807, -3.399], [-3.205, 8.012, -3.399], [-3.205, 11.216, -3.399], [-1.602, 11.216, -2.266], [-4.807, 8.012, -2.266], [1.602, 4.807, -2.266], [1.602, 8.012, -2.266], [-1.602, 4.807, -2.266], [-1.602, 8.012, -2.266], [-4.807, 6.409, -1.133], [1.602, 3.205, -1.133], [1.602, 6.409, -1.133], [-1.602, 3.205, -1.133], [-1.602, 6.409, -1.133], [-1.602, 9.614, -1.133], [0.0, 9.614, 0.0], [-3.205, 6.409, 0.0], [-3.205, 9.614, 0.0], [3.205, 6.409, 0.0], [0.0, 3.205, 0.0], [0.0, 6.409, 0.0], [-3.205, 4.807, 1.133], [-3.205, 8.012, 1.133], [-3.205, 11.216, 1.133], [0.0, 1.602, 1.133], [0.0, 4.807, 1.133], [0.0, 8.012, 1.133], [1.602, 8.012, 2.266], [-1.602, 4.807, 2.266], [-1.602, 8.012, 2.266], [-1.602, 11.216, 2.266], [-4.807, 8.012, 2.266], [1.602, 4.807, 2.266], [-1.602, 3.205, 3.399], [-1.602, 6.409, 3.399], [-1.602, 9.614, 3.399], [-4.807, 6.409, 3.399], [1.602, 3.205, 3.399], [1.602, 6.409, 3.399], [3.204, 6.425, 4.531], [-0.007, 3.222, 4.538], [-0.0, 6.412, 4.537], [0.006, 9.603, 4.538], [-3.204, 6.398, 4.53], [-3.205, 9.615, 4.522], [-0.015, 1.626, 5.671], [-0.007, 4.826, 5.688], [0.005, 7.998, 5.688], [-3.194, 4.789, 5.672], [-3.203, 8.008, 5.646], [-3.208, 11.222, 5.646], [-4.804, 8.048, 6.76], [-1.608, 11.183, 6.763], [-1.614, 7.97, 6.795], [1.611, 4.852, 6.796], [-1.601, 1.61, 6.852], [-1.607, 4.802, 6.851], [-4.807, 6.411, 7.807], [1.611, 3.27, 7.898], [-1.613, 9.548, 7.9], [-1.605, 3.205, 8.007], [-1.621, 6.402, 7.998], [1.614, 6.419, 8.001], [-6.302, 6.416, 9.025], [-3.315, 6.41, 9.027], [-3.206, 9.617, 9.036], [0.058, 3.229, 9.094], [-0.061, 9.594, 9.098], [-0.004, 6.41, 9.158], [-2.778, 11.215, 10.129], [-3.633, 8.016, 10.128], [-3.632, 4.815, 10.139], [0.425, 1.599, 10.139], [0.029, 4.8, 10.295], [-0.027, 8.024, 10.3], [1.932, 4.913, 11.745], [-1.87, 4.882, 11.74], [-1.335, 1.503, 11.745], [-1.926, 7.937, 11.744], [-2.536, 11.896, 13.732], [-3.817, 7.382, 13.704], [1.307, 6.17, 13.826], [0.623, 8.69, 13.921], [-1.276, 6.652, 13.826], [-3.285, 4.79, 13.9], [-0.627, 4.111, 13.893], [-4.467, 9.92, 13.941], [0.116, 1.626, 13.872], [-1.934, 9.34, 13.919], [1.707, 7.611, 16.194], [-2.146, 3.753, 16.214], [-2.788, 6.314, 16.131], [-3.421, 8.884, 16.199], [2.345, 5.058, 16.182], [0.427, 3.117, 16.195], [-0.216, 5.708, 16.134], [-0.885, 8.239, 16.26], [-1.522, 10.81, 16.26], [-5.35, 6.949, 16.224], [-2.567, 2.269, 18.536], [-3.182, 4.824, 18.467], [-3.81, 7.402, 18.438], [-4.479, 9.947, 18.495], [1.28, 6.105, 18.457], [-0.645, 4.202, 18.393], [-1.271, 6.762, 18.563], [-1.889, 9.306, 18.566], [-5.745, 5.477, 18.488], [-0.007, 1.622, 18.427]]}}, {"contact_face": "(0001)", "contact_strains_percent": [3.5, -0.4], "area_angstrom2": 61.6, "formula": "B60P66Zn48", "electron_barrier_eV": 1.27, "hole_barrier_eV": 0.68, "interface_energy_J_per_m2": 0.82, "k_mesh": [4, 4, 1], "largest_force_eV_per_angstrom": 0.043, "relaxation_settled": true, "thickest_mixed_layer_angstrom": 0.0, "contact_atoms": 48, "contact_atoms_over_3.6_angstrom_from_the_semiconductors": 38, "structure_from_the_learned_potential": {"lattice_angstrom": [[3.205, 6.409, 0.0], [-6.409, 6.409, 0.0], [-0.073, -4.44, 36.892]], "species": ["Zn", "Zn", "Zn", "Zn", "Zn", "Zn", "Zn", "Zn", "Zn", "Zn", "Zn", "Zn", "Zn", "Zn", "P", "P", "P", "P", "P", "P", "B", "B", "B", "B", "B", "B", "P", "P", "P", "P", "P", "P", "B", "B", "B", "B", "B", "B", "P", "P", "P", "P", "P", "P", "B", "B", "B", "B", "B", "B", "P", "P", "P", "P", "P", "P", "B", "B", "B", "B", "B", "B", "P", "P", "P", "P", "P", "P", "B", "B", "B", "B", "B", "B", "P", "P", "P", "P", "P", "P", "B", "B", "B", "B", "B", "B", "P", "P", "P", "P", "P", "P", "B", "B", "B", "B", "B", "B", "P", "P", "P", "P", "P", "P", "B", "B", "B", "B", "B", "B", "P", "P", "P", "P", "P", "P", "B", "B", "B", "B", "B", "B", "P", "P", "P", "P", "P", "P", "B", "B", "B", "B", "B", "B", "P", "P", "P", "P", "P", "P", "Zn", "Zn", "Zn", "Zn", "Zn", "Zn", "Zn", "Zn", "Zn", "Zn", "Zn", "Zn", "Zn", "Zn", "Zn", "Zn", "Zn", "Zn", "Zn", "Zn", "Zn", "Zn", "Zn", "Zn", "Zn", "Zn", "Zn", "Zn", "Zn", "Zn", "Zn", "Zn", "Zn", "Zn"], "cartesian_positions_angstrom": [[-3.788, 4.234, -13.946], [-0.58, 1.036, -13.945], [0.587, 5.49, -13.954], [-2.62, 8.693, -13.952], [0.01, 8.078, -13.858], [-3.194, 11.284, -13.852], [-1.927, 6.11, -13.808], [1.275, 2.906, -13.822], [-1.254, 3.594, -13.735], [-4.454, 6.802, -13.683], [-1.506, 7.722, -11.785], [1.698, 4.521, -11.786], [-1.706, 1.88, -11.762], [-4.91, 5.074, -11.755], [1.603, 6.403, -10.31], [-1.601, 9.603, -10.309], [-4.794, 6.84, -10.174], [-1.59, 3.634, -10.173], [-1.607, 5.988, -10.168], [-4.811, 9.194, -10.169], [-3.222, 3.267, -9.102], [-0.017, 0.062, -9.104], [0.023, 6.349, -9.101], [-3.181, 9.551, -9.1], [-3.203, 6.412, -9.052], [0.002, 3.208, -9.052], [0.004, 8.014, -8.001], [-3.201, 11.217, -8.001], [-0.057, 1.612, -7.918], [-3.262, 4.818, -7.916], [0.062, 4.8, -7.915], [-3.144, 8.003, -7.913], [-1.6, 4.808, -6.821], [-4.806, 8.012, -6.822], [-1.566, 8.015, -6.796], [1.572, 8.01, -6.795], [-1.634, 11.214, -6.795], [1.638, 4.81, -6.796], [-1.614, 3.209, -5.673], [-1.588, 6.407, -5.673], [-1.6, 9.614, -5.663], [-4.819, 6.413, -5.673], [1.617, 3.201, -5.673], [1.604, 6.41, -5.664], [3.204, 6.416, -4.529], [0.002, 3.205, -4.542], [0.004, 6.403, -4.529], [-0.001, 9.62, -4.529], [-3.204, 6.41, -4.542], [-3.2, 9.608, -4.529], [0.0, 1.602, -3.399], [0.0, 4.807, -3.399], [0.0, 8.012, -3.399], [-3.205, 4.807, -3.399], [-3.205, 8.012, -3.399], [-3.205, 11.216, -3.399], [-1.602, 11.216, -2.266], [-4.807, 8.012, -2.266], [1.602, 4.807, -2.266], [1.602, 8.012, -2.266], [-1.602, 4.807, -2.266], [-1.602, 8.012, -2.266], [-4.807, 6.409, -1.133], [1.602, 3.205, -1.133], [1.602, 6.409, -1.133], [-1.602, 3.205, -1.133], [-1.602, 6.409, -1.133], [-1.602, 9.614, -1.133], [0.0, 9.614, 0.0], [-3.205, 6.409, 0.0], [-3.205, 9.614, 0.0], [3.205, 6.409, 0.0], [0.0, 3.205, 0.0], [0.0, 6.409, 0.0], [-3.205, 4.807, 1.133], [-3.205, 8.012, 1.133], [-3.205, 11.216, 1.133], [0.0, 1.602, 1.133], [0.0, 4.807, 1.133], [0.0, 8.012, 1.133], [1.602, 8.012, 2.266], [-1.602, 4.807, 2.266], [-1.602, 8.012, 2.266], [-1.602, 11.216, 2.266], [-4.807, 8.012, 2.266], [1.602, 4.807, 2.266], [-1.602, 3.205, 3.399], [-1.602, 6.409, 3.399], [-1.602, 9.614, 3.399], [-4.807, 6.409, 3.399], [1.602, 3.205, 3.399], [1.602, 6.409, 3.399], [3.205, 6.409, 4.535], [-0.001, 3.204, 4.535], [0.0, 6.409, 4.535], [0.001, 9.614, 4.535], [-3.206, 6.409, 4.535], [-3.205, 9.614, 4.536], [-0.001, 1.602, 5.671], [0.001, 4.806, 5.671], [0.006, 8.012, 5.671], [-3.206, 4.806, 5.67], [-3.212, 8.01, 5.671], [-3.207, 11.216, 5.672], [-1.604, 8.01, 6.791], [-4.809, 4.816, 6.804], [-1.603, 4.795, 6.803], [1.601, 4.806, 6.811], [1.61, 7.997, 6.813], [-4.817, 8.024, 6.814], [-1.597, 6.406, 7.92], [-1.61, 9.614, 7.92], [-1.589, 3.185, 7.946], [-4.823, 6.426, 7.947], [1.61, 6.392, 7.962], [1.59, 3.218, 7.962], [-0.007, 9.576, 9.036], [-3.2, 6.446, 9.037], [-0.007, 6.362, 9.069], [-3.201, 9.66, 9.069], [-0.0, 0.006, 9.129], [-0.005, 3.195, 9.129], [-3.207, 4.805, 10.083], [-0.011, 7.944, 10.178], [-3.199, 8.078, 10.178], [-0.02, 4.795, 10.282], [-3.192, 11.224, 10.283], [-0.004, 1.599, 10.296], [-1.721, 4.804, 11.311], [-4.694, 4.805, 11.309], [-1.604, 8.01, 11.312], [1.534, 7.987, 11.383], [-4.746, 8.034, 11.38], [1.597, 4.808, 11.44], [-2.041, 6.413, 12.423], [-1.169, 9.606, 12.424], [-2.042, 3.208, 12.44], [-4.371, 6.403, 12.431], [-4.782, 9.605, 12.6], [1.561, 6.415, 12.604], [-6.134, 6.347, 14.03], [-0.271, 3.25, 14.052], [-2.884, 9.693, 14.039], [-0.347, 6.343, 14.052], [-2.235, 5.773, 16.001], [-0.984, 10.3, 15.954], [-3.519, 11.006, 16.098], [0.336, 5.095, 16.16], [2.238, 7.138, 16.132], [-4.695, 6.471, 16.157], [1.006, 2.57, 16.197], [-1.7, 3.216, 16.162], [-0.314, 7.755, 16.211], [-2.848, 8.329, 16.238], [-1.995, 11.336, 18.364], [-5.839, 7.498, 18.439], [1.2, 8.131, 18.455], [-3.91, 9.413, 18.477], [-0.094, 3.634, 18.488], [-2.644, 4.302, 18.45], [1.846, 5.556, 18.418], [-0.727, 6.183, 18.453], [-3.268, 6.841, 18.508], [-1.353, 8.767, 18.466], [-0.952, 10.262, 20.654], [-4.8, 6.404, 20.682], [2.254, 7.046, 20.669], [-2.832, 8.347, 20.786], [0.988, 2.579, 20.75], [-1.579, 3.205, 20.705], [-3.486, 10.929, 20.698], [0.364, 5.143, 20.745], [-2.217, 5.791, 20.751], [-0.281, 7.73, 20.744]]}, "structure_relaxed_in_r2scan": {"lattice_angstrom": [[3.205, 6.409, 0.0], [-6.409, 6.409, 0.0], [-0.031, -4.411, 36.927]], "species": ["Zn", "Zn", "Zn", "Zn", "Zn", "Zn", "Zn", "Zn", "Zn", "Zn", "Zn", "Zn", "Zn", "Zn", "P", "P", "P", "P", "P", "P", "B", "B", "B", "B", "B", "B", "P", "P", "P", "P", "P", "P", "B", "B", "B", "B", "B", "B", "P", "P", "P", "P", "P", "P", "B", "B", "B", "B", "B", "B", "P", "P", "P", "P", "P", "P", "B", "B", "B", "B", "B", "B", "P", "P", "P", "P", "P", "P", "B", "B", "B", "B", "B", "B", "P", "P", "P", "P", "P", "P", "B", "B", "B", "B", "B", "B", "P", "P", "P", "P", "P", "P", "B", "B", "B", "B", "B", "B", "P", "P", "P", "P", "P", "P", "B", "B", "B", "B", "B", "B", "P", "P", "P", "P", "P", "P", "B", "B", "B", "B", "B", "B", "P", "P", "P", "P", "P", "P", "B", "B", "B", "B", "B", "B", "P", "P", "P", "P", "P", "P", "Zn", "Zn", "Zn", "Zn", "Zn", "Zn", "Zn", "Zn", "Zn", "Zn", "Zn", "Zn", "Zn", "Zn", "Zn", "Zn", "Zn", "Zn", "Zn", "Zn", "Zn", "Zn", "Zn", "Zn", "Zn", "Zn", "Zn", "Zn", "Zn", "Zn", "Zn", "Zn", "Zn", "Zn"], "cartesian_positions_angstrom": [[-3.803, 4.226, -13.9], [-0.589, 1.034, -13.906], [0.586, 5.466, -13.92], [-2.614, 8.665, -13.925], [0.008, 8.064, -13.856], [-3.193, 11.28, -13.842], [-1.922, 6.093, -13.78], [1.29, 2.898, -13.817], [-1.259, 3.598, -13.715], [-4.457, 6.808, -13.711], [-1.46, 7.735, -11.764], [1.753, 4.526, -11.763], [-1.729, 1.882, -11.75], [-4.924, 5.091, -11.745], [1.601, 6.41, -10.29], [-1.602, 9.614, -10.288], [-4.799, 6.829, -10.153], [-1.594, 3.623, -10.156], [-1.61, 6.006, -10.156], [-4.815, 9.21, -10.156], [-3.224, 3.267, -9.095], [-0.023, 0.062, -9.096], [0.021, 6.353, -9.094], [-3.184, 9.558, -9.094], [-3.203, 6.415, -9.051], [-0.0, 3.21, -9.051], [-0.001, 8.015, -7.989], [-3.203, 11.22, -7.989], [-0.058, 1.616, -7.91], [-3.262, 4.821, -7.911], [0.055, 4.801, -7.908], [-3.148, 8.005, -7.908], [-1.604, 4.808, -6.818], [-4.807, 8.014, -6.819], [-1.572, 8.016, -6.793], [1.57, 8.012, -6.795], [-1.633, 11.217, -6.794], [1.633, 4.811, -6.796], [-1.616, 3.209, -5.67], [-1.589, 6.407, -5.67], [-1.603, 9.616, -5.661], [-4.821, 6.415, -5.67], [1.615, 3.203, -5.671], [1.602, 6.411, -5.662], [3.201, 6.416, -4.529], [-0.0, 3.205, -4.542], [0.002, 6.403, -4.529], [-0.003, 9.62, -4.528], [-3.205, 6.41, -4.542], [-3.203, 9.608, -4.529], [0.0, 1.602, -3.399], [0.0, 4.807, -3.399], [0.0, 8.012, -3.399], [-3.205, 4.807, -3.399], [-3.205, 8.012, -3.399], [-3.205, 11.216, -3.399], [-1.602, 11.216, -2.266], [-4.807, 8.012, -2.266], [1.602, 4.807, -2.266], [1.602, 8.012, -2.266], [-1.602, 4.807, -2.266], [-1.602, 8.012, -2.266], [-4.807, 6.409, -1.133], [1.602, 3.205, -1.133], [1.602, 6.409, -1.133], [-1.602, 3.205, -1.133], [-1.602, 6.409, -1.133], [-1.602, 9.614, -1.133], [0.0, 9.614, 0.0], [-3.205, 6.409, 0.0], [-3.205, 9.614, 0.0], [3.205, 6.409, 0.0], [0.0, 3.205, 0.0], [0.0, 6.409, 0.0], [-3.205, 4.807, 1.133], [-3.205, 8.012, 1.133], [-3.205, 11.216, 1.133], [0.0, 1.602, 1.133], [0.0, 4.807, 1.133], [0.0, 8.012, 1.133], [1.602, 8.012, 2.266], [-1.602, 4.807, 2.266], [-1.602, 8.012, 2.266], [-1.602, 11.216, 2.266], [-4.807, 8.012, 2.266], [1.602, 4.807, 2.266], [-1.602, 3.205, 3.399], [-1.602, 6.409, 3.399], [-1.602, 9.614, 3.399], [-4.807, 6.409, 3.399], [1.602, 3.205, 3.399], [1.602, 6.409, 3.399], [3.205, 6.41, 4.534], [-0.001, 3.204, 4.535], [0.0, 6.408, 4.534], [0.001, 9.613, 4.534], [-3.206, 6.408, 4.534], [-3.205, 9.615, 4.535], [-0.001, 1.603, 5.671], [-0.0, 4.807, 5.671], [0.004, 8.011, 5.668], [-3.205, 4.806, 5.667], [-3.211, 8.012, 5.668], [-3.205, 11.217, 5.67], [-1.603, 8.012, 6.789], [-4.806, 4.817, 6.801], [-1.604, 4.797, 6.801], [1.602, 4.807, 6.807], [1.609, 7.998, 6.812], [-4.816, 8.024, 6.811], [-1.598, 6.407, 7.916], [-1.608, 9.617, 7.917], [-1.593, 3.188, 7.941], [-4.82, 6.426, 7.942], [1.608, 6.392, 7.958], [1.593, 3.221, 7.956], [-0.007, 9.577, 9.034], [-3.2, 6.447, 9.032], [-0.009, 6.367, 9.067], [-3.198, 9.658, 9.064], [0.002, 0.004, 9.121], [-0.006, 3.2, 9.119], [-3.205, 4.808, 10.078], [-0.014, 7.945, 10.175], [-3.196, 8.081, 10.171], [-0.018, 4.798, 10.271], [-3.188, 11.224, 10.272], [-0.003, 1.602, 10.275], [-1.714, 4.809, 11.302], [-4.694, 4.808, 11.302], [-1.607, 8.013, 11.312], [1.542, 7.99, 11.368], [-4.75, 8.035, 11.364], [1.601, 4.806, 11.43], [-2.035, 6.416, 12.407], [-1.17, 9.61, 12.408], [-2.024, 3.212, 12.415], [-4.384, 6.408, 12.41], [-4.782, 9.6, 12.574], [1.57, 6.421, 12.573], [-6.142, 6.314, 14.005], [-0.26, 3.282, 14.023], [-2.886, 9.715, 14.017], [-0.333, 6.324, 14.024], [-2.252, 5.754, 16.042], [-0.983, 10.272, 15.987], [-3.514, 11.012, 16.104], [0.316, 5.08, 16.124], [2.237, 7.143, 16.15], [-4.713, 6.459, 16.156], [1.007, 2.568, 16.201], [-1.71, 3.201, 16.13], [-0.324, 7.738, 16.199], [-2.865, 8.305, 16.205], [-1.991, 11.348, 18.387], [-5.832, 7.496, 18.471], [1.195, 8.121, 18.463], [-3.9, 9.427, 18.488], [-0.084, 3.624, 18.502], [-2.628, 4.289, 18.478], [1.847, 5.559, 18.431], [-0.711, 6.186, 18.468], [-3.263, 6.834, 18.533], [-1.349, 8.766, 18.469], [-0.968, 10.266, 20.679], [-4.814, 6.402, 20.705], [2.225, 7.052, 20.705], [-2.841, 8.338, 20.789], [0.981, 2.563, 20.791], [-1.6, 3.187, 20.704], [-3.505, 10.942, 20.719], [0.353, 5.134, 20.763], [-2.232, 5.765, 20.801], [-0.305, 7.72, 20.75]]}}, {"contact_face": "(0001)", "contact_strains_percent": [4.3, -4.0], "area_angstrom2": 71.9, "formula": "B63P70Zn59", "electron_barrier_eV": 1.34, "hole_barrier_eV": 0.61, "interface_energy_J_per_m2": 0.88, "k_mesh": [4, 4, 1], "largest_force_eV_per_angstrom": 0.059, "relaxation_settled": true, "thickest_mixed_layer_angstrom": 0.0, "contact_atoms": 59, "contact_atoms_over_3.6_angstrom_from_the_semiconductors": 44, "structure_from_the_learned_potential": {"lattice_angstrom": [[3.205, 6.409, 0.0], [-9.614, 3.205, 0.0], [1.06, 2.125, 34.965]], "species": ["Zn", "Zn", "Zn", "Zn", "Zn", "Zn", "Zn", "Zn", "Zn", "Zn", "Zn", "Zn", "Zn", "Zn", "Zn", "Zn", "Zn", "P", "P", "P", "P", "P", "P", "P", "B", "B", "B", "B", "B", "B", "B", "P", "P", "P", "P", "P", "P", "P", "B", "B", "B", "B", "B", "B", "B", "P", "P", "P", "P", "P", "P", "P", "B", "B", "B", "B", "B", "B", "B", "P", "P", "P", "P", "P", "P", "P", "B", "B", "B", "B", "B", "B", "B", "P", "P", "P", "P", "P", "P", "P", "B", "B", "B", "B", "B", "B", "B", "P", "P", "P", "P", "P", "P", "P", "B", "B", "B", "B", "B", "B", "B", "P", "P", "P", "P", "P", "P", "P", "B", "B", "B", "B", "B", "B", "B", "P", "P", "P", "P", "P", "P", "P", "B", "B", "B", "B", "B", "B", "B", "P", "P", "P", "P", "P", "P", "P", "B", "B", "B", "B", "B", "B", "B", "P", "P", "P", "P", "P", "P", "P", "Zn", "Zn", "Zn", "Zn", "Zn", "Zn", "Zn", "Zn", "Zn", "Zn", "Zn", "Zn", "Zn", "Zn", "Zn", "Zn", "Zn", "Zn", "Zn", "Zn", "Zn", "Zn", "Zn", "Zn", "Zn", "Zn", "Zn", "Zn", "Zn", "Zn", "Zn", "Zn", "Zn", "Zn", "Zn", "Zn", "Zn", "Zn", "Zn", "Zn", "Zn", "Zn"], "cartesian_positions_angstrom": [[-3.639, 4.446, -14.1], [-6.077, 5.284, -13.979], [0.594, 5.469, -13.944], [-0.72, 0.996, -14.091], [-5.571, 2.666, -13.712], [-1.811, 6.221, -13.935], [-4.162, 7.109, -13.956], [-7.952, 3.502, -13.862], [-3.188, 1.727, -13.829], [-6.563, 7.953, -13.838], [-1.283, 3.66, -13.663], [1.131, 2.842, -13.669], [-4.838, 4.789, -11.812], [-1.539, 7.614, -11.765], [-4.864, 8.384, -11.794], [-1.698, 1.87, -11.775], [1.659, 4.54, -11.732], [1.605, 6.418, -10.298], [-4.796, 3.054, -10.274], [-4.808, 6.546, -10.291], [-8.007, 3.664, -10.171], [-1.601, 5.945, -10.158], [-8.02, 5.998, -10.152], [-1.587, 3.613, -10.164], [0.024, 6.342, -9.092], [-0.016, 0.073, -9.095], [-6.386, 3.251, -9.098], [-3.225, 6.361, -9.098], [-6.388, 6.382, -9.093], [-3.215, 3.232, -9.09], [0.002, 3.205, -9.036], [-3.203, 1.589, -7.986], [-6.405, 8.028, -7.992], [-3.205, 8.011, -7.996], [-3.257, 4.8, -7.912], [-6.351, 4.814, -7.913], [-0.059, 1.614, -7.905], [0.065, 4.797, -7.906], [-4.81, 1.612, -6.839], [-4.802, 8.004, -6.839], [-1.6, 4.802, -6.819], [-8.009, 4.814, -6.819], [1.642, 4.815, -6.786], [-1.636, 1.596, -6.784], [-4.805, 4.806, -6.746], [-1.614, 3.207, -5.668], [-1.6, 6.414, -5.689], [-7.997, 6.408, -5.668], [1.604, 6.409, -5.656], [-4.809, 3.192, -5.661], [-4.804, 6.422, -5.662], [-8.011, 3.201, -5.689], [0.006, 0.001, -4.535], [0.001, 3.205, -4.538], [-6.414, 3.2, -4.536], [-6.404, 6.411, -4.528], [-0.004, 6.408, -4.535], [-3.208, 3.203, -4.527], [-3.197, 6.415, -4.537], [0.0, 1.602, -3.399], [0.0, 4.807, -3.399], [-6.409, 4.807, -3.399], [-6.409, 8.012, -3.399], [-3.205, 1.602, -3.399], [-3.205, 4.807, -3.399], [-3.205, 8.012, -3.399], [-4.807, 8.012, -2.266], [-8.012, 4.807, -2.266], [-4.807, 1.602, -2.266], [-4.807, 4.807, -2.266], [1.602, 4.807, -2.266], [-1.602, 1.602, -2.266], [-1.602, 4.807, -2.266], [-8.012, 3.205, -1.133], [-8.012, 6.409, -1.133], [-4.807, 3.205, -1.133], [-4.807, 6.409, -1.133], [1.602, 6.409, -1.133], [-1.602, 3.205, -1.133], [-1.602, 6.409, -1.133], [-3.205, 6.409, 0.0], [-6.409, 3.205, 0.0], [0.0, 6.409, 0.0], [-3.205, 3.205, 0.0], [-6.409, 6.409, 0.0], [-9.614, 3.205, 0.0], [0.0, 3.205, 0.0], [-3.205, 8.012, 1.133], [-6.409, 4.807, 1.133], [-3.205, 1.602, 1.133], [-3.205, 4.807, 1.133], [-6.409, 8.012, 1.133], [0.0, 1.602, 1.133], [0.0, 4.807, 1.133], [-1.602, 4.807, 2.266], [-4.807, 1.602, 2.266], [1.602, 4.807, 2.266], [-1.602, 1.602, 2.266], [-4.807, 4.807, 2.266], [-4.807, 8.012, 2.266], [-8.012, 4.807, 2.266], [-1.602, 6.409, 3.399], [-4.807, 3.205, 3.399], [1.602, 6.409, 3.399], [-1.602, 3.205, 3.399], [-4.807, 6.409, 3.399], [-8.012, 3.205, 3.399], [1.602, 3.205, 3.399], [-0.004, 3.215, 4.547], [0.004, 6.398, 4.546], [-6.411, 6.423, 4.528], [-9.62, 3.224, 4.537], [-3.198, 3.185, 4.539], [-3.203, 6.393, 4.528], [-6.41, 3.204, 4.518], [-0.002, 4.808, 5.707], [-3.194, 1.58, 5.688], [-6.426, 8.034, 5.665], [-0.014, 1.622, 5.688], [-3.192, 4.783, 5.669], [-3.199, 8.003, 5.64], [-6.419, 4.812, 5.642], [-4.802, 8.044, 6.747], [-4.817, 4.77, 6.753], [-1.611, 7.959, 6.787], [-8.007, 4.859, 6.79], [-1.612, 4.787, 6.854], [1.609, 4.828, 6.852], [-1.603, 1.599, 6.862], [-4.812, 6.409, 7.801], [-4.825, 3.137, 7.887], [-8.002, 3.262, 7.878], [-1.624, 6.39, 7.996], [-7.998, 6.433, 7.996], [-1.61, 3.195, 8.022], [1.609, 6.413, 8.031], [-6.422, 3.184, 9.02], [-3.321, 6.421, 9.022], [-6.303, 6.438, 9.024], [-3.285, 3.165, 9.089], [-9.524, 3.222, 9.092], [-0.026, 6.405, 9.17], [0.014, 3.21, 9.17], [-3.625, 4.801, 10.126], [-6.024, 4.798, 10.11], [-3.652, 8.012, 10.148], [-5.964, 8.015, 10.162], [-3.372, 1.611, 10.304], [0.193, 1.59, 10.282], [-0.0, 4.808, 10.342], [-1.587, 1.527, 11.793], [1.911, 4.674, 11.779], [-1.972, 8.035, 11.788], [-1.879, 5.014, 11.795], [-7.712, 5.03, 11.863], [-4.962, 4.331, 12.281], [-3.716, 7.419, 13.582], [-1.277, 6.546, 13.772], [-6.021, 8.384, 13.899], [1.696, 3.274, 13.888], [1.154, 5.946, 13.918], [-0.133, 1.375, 13.965], [-0.743, 3.976, 13.924], [-2.596, 2.104, 14.105], [-7.356, 3.752, 14.1], [-5.05, 2.69, 14.11], [-3.183, 4.696, 14.144], [-5.486, 5.812, 14.28], [0.272, 3.01, 16.189], [-1.586, 1.116, 16.441], [-0.264, 5.683, 16.221], [-2.112, 3.816, 16.464], [-3.983, 1.961, 16.37], [-2.683, 6.527, 16.065], [-4.501, 4.702, 16.607], [-6.383, 2.773, 16.367], [-5.08, 7.344, 16.451], [-6.945, 5.428, 16.342], [-8.8, 3.538, 16.428], [2.144, 4.917, 16.336], [1.726, 3.376, 18.516], [-0.136, 1.452, 18.706], [1.164, 5.967, 18.813], [-0.674, 4.156, 18.637], [-2.548, 2.257, 18.762], [-1.207, 6.764, 18.477], [-3.078, 4.918, 18.853], [-4.956, 3.048, 18.7], [-3.6, 7.571, 18.546], [-5.496, 5.757, 18.839], [-7.34, 3.908, 18.715], [-6.028, 8.443, 18.804]]}, "structure_relaxed_in_r2scan": {"lattice_angstrom": [[3.205, 6.409, 0.0], [-9.614, 3.205, 0.0], [1.07, 2.038, 34.961]], "species": ["Zn", "Zn", "Zn", "Zn", "Zn", "Zn", "Zn", "Zn", "Zn", "Zn", "Zn", "Zn", "Zn", "Zn", "Zn", "Zn", "Zn", "P", "P", "P", "P", "P", "P", "P", "B", "B", "B", "B", "B", "B", "B", "P", "P", "P", "P", "P", "P", "P", "B", "B", "B", "B", "B", "B", "B", "P", "P", "P", "P", "P", "P", "P", "B", "B", "B", "B", "B", "B", "B", "P", "P", "P", "P", "P", "P", "P", "B", "B", "B", "B", "B", "B", "B", "P", "P", "P", "P", "P", "P", "P", "B", "B", "B", "B", "B", "B", "B", "P", "P", "P", "P", "P", "P", "P", "B", "B", "B", "B", "B", "B", "B", "P", "P", "P", "P", "P", "P", "P", "B", "B", "B", "B", "B", "B", "B", "P", "P", "P", "P", "P", "P", "P", "B", "B", "B", "B", "B", "B", "B", "P", "P", "P", "P", "P", "P", "P", "B", "B", "B", "B", "B", "B", "B", "P", "P", "P", "P", "P", "P", "P", "Zn", "Zn", "Zn", "Zn", "Zn", "Zn", "Zn", "Zn", "Zn", "Zn", "Zn", "Zn", "Zn", "Zn", "Zn", "Zn", "Zn", "Zn", "Zn", "Zn", "Zn", "Zn", "Zn", "Zn", "Zn", "Zn", "Zn", "Zn", "Zn", "Zn", "Zn", "Zn", "Zn", "Zn", "Zn", "Zn", "Zn", "Zn", "Zn", "Zn", "Zn", "Zn"], "cartesian_positions_angstrom": [[-3.661, 4.436, -14.066], [-6.085, 5.302, -13.968], [0.602, 5.486, -13.907], [-0.736, 1.017, -14.042], [-5.592, 2.671, -13.668], [-1.814, 6.218, -13.962], [-4.168, 7.134, -13.965], [-7.969, 3.502, -13.907], [-3.191, 1.726, -13.855], [-6.57, 7.966, -13.84], [-1.291, 3.67, -13.63], [1.132, 2.845, -13.64], [-4.823, 4.79, -11.786], [-1.479, 7.616, -11.773], [-4.82, 8.395, -11.795], [-1.743, 1.861, -11.739], [1.709, 4.542, -11.708], [1.604, 6.415, -10.273], [-4.793, 3.052, -10.269], [-4.812, 6.549, -10.289], [-8.008, 3.64, -10.154], [-1.604, 5.962, -10.155], [-8.024, 6.007, -10.139], [-1.593, 3.594, -10.142], [0.02, 6.342, -9.089], [-0.017, 0.067, -9.089], [-6.386, 3.237, -9.097], [-3.227, 6.37, -9.103], [-6.39, 6.392, -9.095], [-3.218, 3.22, -9.085], [-0.001, 3.202, -9.038], [-3.203, 1.585, -7.98], [-6.409, 8.026, -7.985], [-3.204, 8.007, -7.988], [-3.257, 4.801, -7.916], [-6.353, 4.813, -7.919], [-0.06, 1.615, -7.901], [0.061, 4.792, -7.902], [-4.809, 1.61, -6.838], [-4.804, 8.002, -6.841], [-1.602, 4.801, -6.818], [-8.01, 4.811, -6.821], [1.639, 4.811, -6.786], [-1.637, 1.594, -6.784], [-4.806, 4.807, -6.756], [-1.614, 3.206, -5.667], [-1.603, 6.414, -5.691], [-7.997, 6.404, -5.669], [1.602, 6.408, -5.656], [-4.808, 3.194, -5.663], [-4.806, 6.421, -5.663], [-8.01, 3.199, -5.692], [0.005, 0.001, -4.538], [0.002, 3.204, -4.54], [-6.414, 3.2, -4.539], [-6.405, 6.41, -4.529], [-0.006, 6.407, -4.537], [-3.208, 3.203, -4.53], [-3.2, 6.414, -4.539], [0.0, 1.602, -3.399], [0.0, 4.807, -3.399], [-6.409, 4.807, -3.399], [-6.409, 8.012, -3.399], [-3.205, 1.602, -3.399], [-3.205, 4.807, -3.399], [-3.205, 8.012, -3.399], [-4.807, 8.012, -2.266], [-8.012, 4.807, -2.266], [-4.807, 1.602, -2.266], [-4.807, 4.807, -2.266], [1.602, 4.807, -2.266], [-1.602, 1.602, -2.266], [-1.602, 4.807, -2.266], [-8.012, 3.205, -1.133], [-8.012, 6.409, -1.133], [-4.807, 3.205, -1.133], [-4.807, 6.409, -1.133], [1.602, 6.409, -1.133], [-1.602, 3.205, -1.133], [-1.602, 6.409, -1.133], [-3.205, 6.409, 0.0], [-6.409, 3.205, 0.0], [0.0, 6.409, 0.0], [-3.205, 3.205, 0.0], [-6.409, 6.409, 0.0], [-9.614, 3.205, 0.0], [0.0, 3.205, 0.0], [-3.205, 8.012, 1.133], [-6.409, 4.807, 1.133], [-3.205, 1.602, 1.133], [-3.205, 4.807, 1.133], [-6.409, 8.012, 1.133], [0.0, 1.602, 1.133], [0.0, 4.807, 1.133], [-1.602, 4.807, 2.266], [-4.807, 1.602, 2.266], [1.602, 4.807, 2.266], [-1.602, 1.602, 2.266], [-4.807, 4.807, 2.266], [-4.807, 8.012, 2.266], [-8.012, 4.807, 2.266], [-1.602, 6.409, 3.399], [-4.807, 3.205, 3.399], [1.602, 6.409, 3.399], [-1.602, 3.205, 3.399], [-4.807, 6.409, 3.399], [-8.012, 3.205, 3.399], [1.602, 3.205, 3.399], [-0.006, 3.215, 4.546], [0.005, 6.403, 4.548], [-6.41, 6.421, 4.529], [-9.62, 3.219, 4.539], [-3.199, 3.191, 4.54], [-3.204, 6.398, 4.529], [-6.409, 3.206, 4.522], [0.001, 4.809, 5.706], [-3.192, 1.586, 5.687], [-6.418, 8.03, 5.666], [-0.012, 1.622, 5.684], [-3.196, 4.789, 5.668], [-3.198, 8.006, 5.641], [-6.415, 4.814, 5.644], [-4.798, 8.047, 6.75], [-4.815, 4.773, 6.758], [-1.61, 7.97, 6.788], [-8.006, 4.855, 6.789], [-1.613, 4.793, 6.847], [1.613, 4.827, 6.847], [-1.601, 1.602, 6.858], [-4.807, 6.412, 7.807], [-4.825, 3.143, 7.892], [-7.998, 3.264, 7.883], [-1.621, 6.397, 7.985], [-7.991, 6.432, 7.989], [-1.61, 3.201, 8.011], [1.614, 6.416, 8.018], [-6.421, 3.195, 9.029], [-3.307, 6.434, 9.026], [-6.306, 6.439, 9.028], [-3.274, 3.166, 9.088], [-9.53, 3.228, 9.09], [-0.021, 6.412, 9.158], [0.014, 3.216, 9.161], [-3.595, 4.808, 10.1], [-6.023, 4.802, 10.098], [-3.643, 8.025, 10.14], [-5.977, 8.021, 10.148], [-3.367, 1.611, 10.292], [0.169, 1.594, 10.275], [0.01, 4.82, 10.313], [-1.593, 1.534, 11.794], [1.908, 4.677, 11.766], [-1.98, 8.069, 11.79], [-1.861, 5.062, 11.772], [-7.704, 5.116, 11.829], [-4.898, 4.255, 12.216], [-3.721, 7.405, 13.643], [-1.279, 6.566, 13.792], [-6.026, 8.369, 13.929], [1.688, 3.284, 13.91], [1.146, 5.94, 13.938], [-0.14, 1.387, 13.978], [-0.749, 3.982, 13.937], [-2.607, 2.115, 14.098], [-7.358, 3.752, 14.093], [-5.046, 2.729, 14.119], [-3.183, 4.759, 14.164], [-5.519, 5.743, 14.201], [0.287, 2.982, 16.238], [-1.577, 1.092, 16.373], [-0.261, 5.649, 16.251], [-2.111, 3.772, 16.406], [-3.979, 1.92, 16.368], [-2.652, 6.516, 16.171], [-4.502, 4.653, 16.506], [-6.376, 2.745, 16.381], [-5.047, 7.316, 16.379], [-6.929, 5.431, 16.361], [-8.794, 3.534, 16.384], [2.15, 4.881, 16.352], [1.727, 3.376, 18.621], [-0.139, 1.456, 18.696], [1.169, 5.973, 18.715], [-0.679, 4.137, 18.683], [-2.549, 2.236, 18.736], [-1.214, 6.744, 18.546], [-3.09, 4.908, 18.746], [-4.953, 3.052, 18.72], [-3.613, 7.573, 18.616], [-5.49, 5.742, 18.763], [-7.347, 3.897, 18.703], [-6.033, 8.445, 18.754]]}}, {"contact_face": "(10-10)", "contact_strains_percent": [5.9, -3.6], "area_angstrom2": 51.3, "formula": "B45P50Zn42", "electron_barrier_eV": 0.96, "hole_barrier_eV": 0.98, "interface_energy_J_per_m2": 1.17, "k_mesh": [4, 4, 1], "largest_force_eV_per_angstrom": 0.056, "relaxation_settled": true, "thickest_mixed_layer_angstrom": 0.0, "contact_atoms": 42, "contact_atoms_over_3.6_angstrom_from_the_semiconductors": 31, "structure_from_the_learned_potential": {"lattice_angstrom": [[3.205, 6.409, 0.0], [-6.409, 3.205, 0.0], [1.381, 2.01, 35.228]], "species": ["Zn", "Zn", "Zn", "Zn", "Zn", "Zn", "Zn", "Zn", "Zn", "Zn", "Zn", "Zn", "Zn", "P", "P", "P", "P", "P", "B", "B", "B", "B", "B", "P", "P", "P", "P", "P", "B", "B", "B", "B", "B", "P", "P", "P", "P", "P", "B", "B", "B", "B", "B", "P", "P", "P", "P", "P", "B", "B", "B", "B", "B", "P", "P", "P", "P", "P", "B", "B", "B", "B", "B", "P", "P", "P", "P", "P", "B", "B", "B", "B", "B", "P", "P", "P", "P", "P", "B", "B", "B", "B", "B", "P", "P", "P", "P", "P", "B", "B", "B", "B", "B", "P", "P", "P", "P", "P", "B", "B", "B", "B", "B", "P", "P", "P", "P", "P", "Zn", "Zn", "Zn", "Zn", "Zn", "Zn", "Zn", "Zn", "Zn", "Zn", "Zn", "Zn", "Zn", "Zn", "Zn", "Zn", "Zn", "Zn", "Zn", "Zn", "Zn", "Zn", "Zn", "Zn", "Zn", "Zn", "Zn", "Zn", "Zn"], "cartesian_positions_angstrom": [[-4.702, 5.579, -14.584], [2.024, 5.193, -14.386], [-0.594, 1.36, -14.291], [-2.875, 3.866, -14.043], [-5.191, 2.716, -14.153], [-0.481, 4.804, -13.828], [-0.007, 7.568, -13.983], [-2.457, 6.504, -13.937], [1.428, 3.734, -12.481], [-1.281, 2.832, -12.345], [1.538, 6.615, -12.299], [-5.346, 4.445, -12.206], [-1.442, 7.676, -11.829], [-4.818, 3.139, -10.331], [-1.598, 3.69, -10.2], [-1.598, 6.0, -10.161], [1.619, 3.669, -10.147], [1.602, 5.935, -10.106], [-3.224, 3.272, -9.152], [-3.169, 9.551, -9.107], [-0.01, 3.314, -9.073], [-3.189, 6.409, -9.056], [-0.009, 6.313, -9.036], [-0.014, 1.613, -8.034], [-3.182, 1.609, -8.031], [-3.269, 4.813, -7.929], [-3.137, 8.002, -7.905], [-0.002, 4.805, -7.823], [-1.6, 1.607, -6.859], [-4.848, 4.808, -6.814], [-1.552, 8.014, -6.807], [-1.64, 4.809, -6.776], [1.637, 4.801, -6.77], [-4.806, 3.206, -5.674], [1.599, 3.196, -5.659], [1.618, 6.424, -5.679], [-1.617, 3.193, -5.677], [-1.598, 6.416, -5.66], [0.009, 6.409, -4.536], [-3.208, 3.204, -4.535], [-3.204, 6.409, -4.529], [0.005, 0.002, -4.535], [-0.008, 3.204, -4.535], [-3.205, 1.602, -3.399], [-3.205, 4.807, -3.399], [-3.205, 8.012, -3.399], [0.0, 1.602, -3.399], [0.0, 4.807, -3.399], [1.602, 4.807, -2.266], [-1.602, 1.602, -2.266], [-1.602, 4.807, -2.266], [-1.602, 8.012, -2.266], [-4.807, 4.807, -2.266], [1.602, 6.409, -1.133], [-1.602, 3.205, -1.133], [-1.602, 6.409, -1.133], [-4.807, 3.205, -1.133], [1.602, 3.205, -1.133], [-3.205, 6.409, 0.0], [0.0, 0.0, 0.0], [0.0, 3.205, 0.0], [0.0, 6.409, 0.0], [-3.205, 3.205, 0.0], [-3.205, 8.012, 1.133], [0.0, 1.602, 1.133], [0.0, 4.807, 1.133], [-3.205, 1.602, 1.133], [-3.205, 4.807, 1.133], [-1.602, 4.807, 2.266], [-1.602, 8.012, 2.266], [-4.807, 4.807, 2.266], [1.602, 4.807, 2.266], [-1.602, 1.602, 2.266], [-1.602, 6.409, 3.399], [-4.807, 3.205, 3.399], [1.602, 3.205, 3.399], [1.602, 6.409, 3.399], [-1.602, 3.205, 3.399], [0.002, 3.201, 4.534], [-0.0, 6.4, 4.536], [-3.206, 3.203, 4.53], [-3.205, 6.418, 4.535], [-0.001, 0.004, 4.535], [0.014, 4.791, 5.679], [-3.2, 1.596, 5.663], [-3.214, 4.81, 5.658], [-3.218, 8.026, 5.679], [0.001, 1.602, 5.675], [-1.609, 4.773, 6.769], [-1.604, 8.049, 6.78], [-1.602, 1.554, 6.808], [-4.806, 4.853, 6.813], [1.606, 4.804, 6.861], [-1.607, 6.406, 7.824], [-1.615, 3.142, 7.906], [-4.804, 3.275, 7.926], [1.603, 6.387, 8.03], [1.607, 3.219, 8.039], [-0.101, 6.415, 9.042], [-3.207, 3.197, 9.053], [-3.098, 6.414, 9.074], [-0.072, 3.175, 9.114], [-6.347, 3.234, 9.146], [-0.485, 4.807, 10.126], [-0.407, 8.016, 10.15], [-2.753, 4.786, 10.166], [-2.704, 8.012, 10.17], [-0.068, 1.617, 10.334], [-1.946, 1.423, 11.82], [-5.103, 5.365, 12.141], [-3.461, 7.668, 12.304], [0.171, 4.893, 12.335], [-2.658, 4.817, 12.568], [-1.374, 6.79, 13.677], [-2.946, 2.409, 14.06], [-0.302, 1.86, 14.279], [1.513, 3.833, 14.175], [1.275, 6.433, 13.922], [-4.252, 4.56, 14.532], [-2.656, 8.869, 14.354], [-1.183, 4.293, 14.548], [-3.23, 6.496, 16.133], [0.446, 3.208, 16.446], [-1.03, 7.916, 16.234], [-1.707, 1.674, 16.547], [1.586, 5.472, 16.373], [-1.065, 5.379, 16.804], [-5.816, 3.732, 16.598], [-3.19, 3.83, 16.718], [-4.407, 6.868, 18.47], [-0.294, 2.459, 18.764], [-1.849, 7.098, 18.607], [-2.73, 1.737, 19.056], [0.117, 5.315, 19.091], [-2.298, 4.491, 18.982], [2.353, 6.339, 18.67], [-4.678, 3.405, 18.862]]}, "structure_relaxed_in_r2scan": {"lattice_angstrom": [[3.205, 6.409, 0.0], [-6.409, 3.205, 0.0], [1.354, 1.816, 35.208]], "species": ["Zn", "Zn", "Zn", "Zn", "Zn", "Zn", "Zn", "Zn", "Zn", "Zn", "Zn", "Zn", "Zn", "P", "P", "P", "P", "P", "B", "B", "B", "B", "B", "P", "P", "P", "P", "P", "B", "B", "B", "B", "B", "P", "P", "P", "P", "P", "B", "B", "B", "B", "B", "P", "P", "P", "P", "P", "B", "B", "B", "B", "B", "P", "P", "P", "P", "P", "B", "B", "B", "B", "B", "P", "P", "P", "P", "P", "B", "B", "B", "B", "B", "P", "P", "P", "P", "P", "B", "B", "B", "B", "B", "P", "P", "P", "P", "P", "B", "B", "B", "B", "B", "P", "P", "P", "P", "P", "B", "B", "B", "B", "B", "P", "P", "P", "P", "P", "Zn", "Zn", "Zn", "Zn", "Zn", "Zn", "Zn", "Zn", "Zn", "Zn", "Zn", "Zn", "Zn", "Zn", "Zn", "Zn", "Zn", "Zn", "Zn", "Zn", "Zn", "Zn", "Zn", "Zn", "Zn", "Zn", "Zn", "Zn", "Zn"], "cartesian_positions_angstrom": [[-4.693, 5.562, -14.511], [2.081, 5.195, -14.354], [-0.577, 1.37, -14.304], [-2.815, 3.893, -14.05], [-5.154, 2.77, -14.221], [-0.434, 4.828, -13.88], [0.023, 7.623, -14.003], [-2.441, 6.555, -14.035], [1.469, 3.715, -12.448], [-1.247, 2.872, -12.351], [1.468, 6.663, -12.276], [-5.42, 4.404, -12.204], [-1.388, 7.618, -11.857], [-4.831, 3.116, -10.332], [-1.599, 3.661, -10.177], [-1.608, 5.992, -10.15], [1.618, 3.676, -10.126], [1.595, 5.962, -10.087], [-3.237, 3.256, -9.15], [-3.168, 9.549, -9.099], [-0.012, 3.302, -9.065], [-3.194, 6.406, -9.055], [-0.018, 6.314, -9.027], [-0.011, 1.607, -8.018], [-3.192, 1.604, -8.014], [-3.272, 4.807, -7.93], [-3.145, 7.997, -7.901], [-0.004, 4.8, -7.822], [-1.603, 1.603, -6.853], [-4.847, 4.807, -6.809], [-1.56, 8.01, -6.801], [-1.643, 4.804, -6.776], [1.632, 4.797, -6.767], [-4.808, 3.205, -5.671], [1.598, 3.195, -5.655], [1.614, 6.419, -5.676], [-1.617, 3.191, -5.675], [-1.6, 6.412, -5.659], [0.006, 6.408, -4.536], [-3.209, 3.203, -4.533], [-3.205, 6.408, -4.528], [0.002, 0.001, -4.534], [-0.009, 3.203, -4.534], [-3.205, 1.602, -3.399], [-3.205, 4.807, -3.399], [-3.205, 8.012, -3.399], [0.0, 1.602, -3.399], [0.0, 4.807, -3.399], [1.602, 4.807, -2.266], [-1.602, 1.602, -2.266], [-1.602, 4.807, -2.266], [-1.602, 8.012, -2.266], [-4.807, 4.807, -2.266], [1.602, 6.409, -1.133], [-1.602, 3.205, -1.133], [-1.602, 6.409, -1.133], [-4.807, 3.205, -1.133], [1.602, 3.205, -1.133], [-3.205, 6.409, 0.0], [0.0, 0.0, 0.0], [0.0, 3.205, 0.0], [0.0, 6.409, 0.0], [-3.205, 3.205, 0.0], [-3.205, 8.012, 1.133], [0.0, 1.602, 1.133], [0.0, 4.807, 1.133], [-3.205, 1.602, 1.133], [-3.205, 4.807, 1.133], [-1.602, 4.807, 2.266], [-1.602, 8.012, 2.266], [-4.807, 4.807, 2.266], [1.602, 4.807, 2.266], [-1.602, 1.602, 2.266], [-1.602, 6.409, 3.399], [-4.807, 3.205, 3.399], [1.602, 3.205, 3.399], [1.602, 6.409, 3.399], [-1.602, 3.205, 3.399], [0.002, 3.204, 4.534], [0.0, 6.404, 4.535], [-3.205, 3.207, 4.527], [-3.206, 6.42, 4.533], [-0.001, 0.008, 4.533], [0.012, 4.798, 5.677], [-3.201, 1.602, 5.658], [-3.211, 4.815, 5.653], [-3.215, 8.03, 5.674], [0.001, 1.607, 5.671], [-1.61, 4.781, 6.766], [-1.603, 8.055, 6.776], [-1.603, 1.567, 6.8], [-4.803, 4.854, 6.804], [1.607, 4.812, 6.854], [-1.607, 6.415, 7.824], [-1.615, 3.152, 7.899], [-4.8, 3.281, 7.923], [1.607, 6.406, 8.012], [1.609, 3.219, 8.018], [-0.092, 6.428, 9.031], [-3.203, 3.21, 9.05], [-3.105, 6.421, 9.068], [-0.067, 3.178, 9.097], [-6.35, 3.253, 9.138], [-0.454, 4.815, 10.097], [-0.415, 8.032, 10.136], [-2.736, 4.795, 10.144], [-2.738, 8.028, 10.153], [-0.074, 1.636, 10.332], [-1.987, 1.306, 11.822], [-5.199, 5.518, 12.183], [-3.484, 7.696, 12.308], [0.176, 4.924, 12.322], [-2.748, 4.947, 12.524], [-1.228, 6.87, 13.4], [-2.955, 2.395, 14.241], [-0.343, 1.961, 14.253], [1.501, 3.867, 14.234], [1.364, 6.421, 13.958], [-4.329, 4.522, 14.446], [-2.588, 8.716, 14.445], [-1.289, 4.368, 14.559], [-3.181, 6.509, 16.209], [0.53, 3.12, 16.464], [-1.072, 7.952, 16.457], [-1.728, 1.705, 16.51], [1.554, 5.456, 16.409], [-1.032, 5.328, 16.832], [-5.872, 3.698, 16.591], [-3.221, 3.908, 16.644], [-4.368, 6.596, 18.533], [-0.342, 2.382, 18.732], [-1.84, 7.047, 18.719], [-2.743, 1.665, 18.953], [0.17, 5.154, 19.058], [-2.27, 4.389, 18.939], [2.372, 6.211, 18.698], [-4.687, 3.469, 18.794]]}}], "notes_on_the_results": {"notes": ["in cells 1, 2, 3 and 4 the two interfaces together are rich in the semiconductor's anions, as the search could choose among a face's endings and add atoms; a real contact with fewer to draw on could have another barrier", "the search could add or remove atoms at the chemical potentials given, as if from a reservoir, and the interface energy includes what that gained; had the two crystals been their only source, with pure elements left over, the same cells would give 1.32 J/m², or less if those elements reacted in turn", "in cell 1 the thin contact has sheared, changed its structure or lost its order, as most atoms in its middle have left its crystal's sites, and the interface energy includes what that gained", "the learned potential has this contact's own cell up to 12% from r²SCAN's, so its choice of cells, and the strain energy that the interface energy rests on, are less sure"]}, "run_times": ["structure search with the learned potential PET-MAD, 4 runs (137 to 192 atoms): 950 to 1,368 s each on 16 vCPUs (AMD EPYC).", "r²SCAN relaxation in our DFT code, 4 runs (137 to 192 atoms): 91 to 224 s each on 16 vCPUs (AMD EPYC, Intel Xeon).", "r²SCAN single point in our DFT code (170 atoms): 779 s on 16 vCPUs (Intel Xeon).", "r²SCAN single point in our DFT code, 3 runs (137 to 192 atoms): 120 to 207 s each on 16 vCPUs (AMD EPYC, Intel Xeon)."]}